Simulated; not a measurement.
{"formula": "Ba2IF3", "space_group": "P-3m1", "property": "orbital make-up of the electronic states", "method": {"name": "r²SCAN, with Löwdin's projections of the states", "program": "our DFT code", "known_error": "In our tests on 61 crystals, our DFT code and VASP agreed within 0.05 eV on a centre and 1 point on a share nine times in ten, but another choice of orbitals often changes a share by 10 to 60% of itself, and typically moves a centre by 0.1 eV, or by 0.3 for an early metal's d and 0.7 for a metal's p."}, "notes": ["Our DFT code projects the states on free atoms' orbitals, made orthogonal by Löwdin's method, and our own script averages over energy, so counts and shares are approximate.", "A shell's centre is the mean energy of the middle 80% of its filled states, over all its element's atoms, and its marks are the means around their 10% and 90% points. Its count includes its share of the bonds, so a formally empty shell has one too.", "What a shell has below the lowest energy that is counted, as in the 2s bands of N, O and F, is left out, so its count can be short.", "Energies are from the valence-band top, and states are counted down to −12 eV, or −17 for Ba 5p. A shell may have gaps between its marks, so its centre is a mean and needn't be a level. Weight in a distant band can pull a mark far out, and the centre too.", "The shares of the highest filled and the lowest empty state are means over any states that are degenerate with them. Those within 0.3 eV can differ, since a flatter band nearby can outweigh that state.", "The rest of the states lies in shells that aren't named, such as most elements' outer s, or in no orbital, as between the atoms. At the lowest empty state it is so large that the named shells are a poor description. Most metals' empty p shells aren't projected on, so their neighbours' counts and shares take in part of that weight.", "The empty d shell of Ba is projected on for the shares, and not for the counts.", "The d shell of Ba is wide enough to take in part of the neighbours' states, so its weight in the filled states can be too high.", "These states are calculated without spin–orbit coupling, which would split Ba 5p and I 5p.", "The remaining notes are on the crystal's structure and ground state.", "The gap of a halide in r²SCAN is typically 25 to 35% too narrow, by our tests.", "With spin–orbit coupling a gap in r²SCAN is usually too narrow, so it needn't be nearer the real one than the gap without."], "structure": {"cell": {"a": 4.491, "c": 8.164}, "sites": [["Ba", "2d", "1/3", "2/3", 0.3201], ["I", "1a", 0, 0, 0], ["F", "1b", 0, 0, 0.5], ["F", "2d", "1/3", "2/3", 0.6474]], "relaxed_in": "r²SCAN", "starting_structure": "a calculated one from the Open Quantum Materials Database"}, "values": {"filled_shells": {"Ba 5p": {"electrons_per_atom": 5.9, "centre_eV": -10.77, "lower_mark_eV": -11.2, "upper_mark_eV": -9.8}, "I 5p": {"electrons_per_atom": 5.7, "centre_eV": -0.86, "lower_mark_eV": -1.4, "upper_mark_eV": -0.3}, "F 2p": {"electrons_per_atom": 5.8, "centre_eV": -2.9, "lower_mark_eV": -3.6, "upper_mark_eV": -2.0}}, "shares_within_0.3_eV_of_the_valence_band_top_percent": {"I 5p": 93, "Ba 5d": 4, "F 2p": 1, "the rest": 1}, "shares_within_0.3_eV_of_the_conduction_band_bottom_percent": {"Ba 5d": 69, "F 2p": 2, "the rest": 29}, "shares_of_the_highest_filled_state_percent": {"I 5p": 95, "Ba 5d": 3, "F 2p": 2, "the rest": 1}, "shares_of_the_lowest_empty_state_percent": {"Ba 5d": 58, "F 2p": 2, "the rest": 40}}, "ground_state": {"method": "r²SCAN", "program": "our DFT code", "energy_above_hull_meV_per_atom": 22, "magnetic_order": "none"}, "notes_on_the_results": {"notes": ["The highest energy at which Ba 5p holds most of the states is −10.14 eV, and the next band begins 6.30 eV above that."]}, "run_times": {"this_property": ["Our DFT code, r²SCAN single point with density of states, 2 runs (6 atoms, 147 k-points, 1,372-point k-mesh for the density of states): 27 to 33 s each on 4 vCPUs (Intel Xeon).", "Of these, the runs added for the analysis of the shells (methods run: r²SCAN) used 2.2 vCPU-minutes.", "Of these, the runs added for the analysis of the band edges (methods run: r²SCAN) used 1.8 vCPU-minutes.", "A calculation may also rest on runs that weren't added for it."]}}